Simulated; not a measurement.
{"reaction": "GeCl3(OSiMe3) → GeCl3 + OSiMe3", "what": "Loss of OSiMe3 from trichloro(trimethylsiloxy)germane as a radical, in the gas", "ligands": {"OSiMe3": "trimethylsiloxo"}, "about": "Each species is calculated as one uncharged molecule in vacuum, in its lowest form found, whatever its form in a real solid, liquid or vapour. Molecules are chosen to fill series, and some have never been made.", "series": ["Loss of OSiMe3 from MCl3(OSiMe3) as a radical, in the gas", "Loss of X from GeCl3X as a radical, in the gas", "Loss of OSiMe3 from Ge(OSiMe3)Z3 as a radical, in the gas"], "method": {"program": "The DFT code, in Gaussian basis sets, with all electrons and scalar relativity (X2C).", "structures": "Shapes, conformers and spins were searched with the learned potential OrbMol-v2. The lowest few of each spin were then relaxed in PBE0-D3(BJ), which also gave the harmonic vibrations. That used x2c-TZVPPall on C and H, and the energies' basis on other atoms.", "energies": "Single points on those structures, each with a search for lower electronic states, in x2c-TZVPPall (quadruple zeta from K on) with added diffuse functions, and with no counterpoise correction. Open shells are unrestricted, and so is a singlet where that lowers it. Each species has the spin that is lowest in ωB97M-V, which is the main method. ωB97M(2) is a double hybrid.", "CCSD(T)": "On restricted Hartree–Fock orbitals, in x2c-TZVPPall, plus MP2's change on going to x2c-QZVPPall with added diffuse functions. Hf to Hg instead have cc-pwCVTZ-PP and cc-pwCVQZ-PP, with core potentials. The valence is correlated, with any shells just under it, and the rest is frozen. It isn't extrapolated to a complete basis.", "thermal_terms": "An ideal gas at 1 bar, of rigid rotors with PBE0-D3(BJ)'s unscaled harmonic vibrations. The entropy of modes under about 100 cm⁻¹ is damped by Grimme's formula. Only one conformer counts, so entropies and free energies of floppy molecules are rough. All the methods share these terms, and the spin–orbit shift.", "charges_and_bond_orders": "Intrinsic charges and spin populations come from the DFT code's own form of intrinsic atomic orbitals, and bond orders are Wiberg–Mayer indices in similar orbitals.", "spin_orbit_coupling": "Only degenerate radicals' first-order lowering is counted, from their PBE0 orbitals, or for a free atom from the DFT code's built-in PBE atom."}, "check_against_measurements": "This reaction counts as unchecked, as the check had too few cases like it. On 36 measured main-group bond enthalpies (nearly all to H, halogens or alkyls, and none of them to Ga or In), ωB97M-V is off by a mean of 10 kJ/mol (3.1%), and passes the marks that were set beforehand.", "check_of_the_search": "Of 139 random reactions that were searched again, with 2.5 times the effort and other random starts, 0 of 263 species and 2 of 32 saddles came out over 4 kJ/mol lower. The largest fall in a barrier was 41 kJ/mol (13%). The reaction enthalpies moved by a mean of 0.1 kJ/mol (0.04%). That leaves out 1 whose repeat hadn't ended.", "products_less_reactants": {"enthalpy_at_298_K_kJ_per_mol": {"ωB97M-V": 426.2, "PBE0-D3(BJ)": 410.9, "r²SCAN-D4": 401.3, "ωB97M(2)": 442.8, "CCSD(T)": 446.8}, "agreement": "The 5 values agree on its sign. They span 46 kJ/mol, or 11% of ωB97M-V's.", "its_parts_kJ_per_mol": {"ωB97M-V electronic energy": 435.7, "spin–orbit shift": -0.7, "PBE0-D3(BJ) zero-point energy": -10.0, "heating to 298 K": 1.2}, "PBE0-D3(BJ)_entropy_at_298_K_J_per_mol_K": 188, "ωB97M-V_Gibbs_energy_at_1_bar_kJ_per_mol": {"298 K": 370, "500 K": 330, "700 K": 290}, "D3(BJ)_dispersion's_part_of_PBE0's_value_kJ_per_mol": 17.5}, "the_broken_bond_in_PBE0-D3(BJ)": {"ligand": "OSiMe3", "distances_Å": {"Ge–O": 1.716}, "bond_order": 0.84, "relaxed_force_constant_N_per_m": 467, "ligand's_intrinsic_charge_e": -0.36, "ligand's_Bader_charge_e": -0.58, "electronic_energy_to_part_the_unrelaxed_fragments_kJ_per_mol": 423, "their_relaxation_afterwards_kJ_per_mol": {"the rest": -2, "the ligand": -2}}, "ceilings_on_the_rate": {"method": "A rough ceiling, as no path was searched: the equilibrium constant, times the rate at which the two products would rejoin if every collision of hard spheres 5 Å across did so, and at most kT/h. A barrier to rejoining, a change of spin or the need to line up makes the real rate lower, perhaps by powers of ten. It's the forward rate alone, in the high-pressure limit, so a small molecule at a reactor's pressure can be far slower, and a surface far faster. The rates aren't checked against measurements, and an error of 10 kJ/mol changes one 8-fold at 300 °C. The methods share their entropies, whose error can be tenfold too, and isn't in the spread.", "200 °C": {"log10_of_the_rate_per_s": {"ωB97M-V": -27.3, "PBE0-D3(BJ)": -25.6, "r²SCAN-D4": -24.6, "ωB97M(2)": -29.1, "CCSD(T)": -29.6}, "spread_across_methods_in_powers_of_ten": 5.0, "in_ωB97M-V": {"set_by": "the products' parting", "ΔH_kJ_per_mol": 425, "log10_of_the_prefactor_of_exp(−ΔH/RT)_per_s": 19.6}}, "300 °C": {"log10_of_the_rate_per_s": {"ωB97M-V": -19.1, "PBE0-D3(BJ)": -17.7, "r²SCAN-D4": -16.8, "ωB97M(2)": -20.6, "CCSD(T)": -20.9}, "spread_across_methods_in_powers_of_ten": 4.2, "in_ωB97M-V": {"set_by": "the products' parting", "ΔH_kJ_per_mol": 423, "log10_of_the_prefactor_of_exp(−ΔH/RT)_per_s": 19.5}}, "400 °C": {"log10_of_the_rate_per_s": {"ωB97M-V": -13.3, "PBE0-D3(BJ)": -12.1, "r²SCAN-D4": -11.3, "ωB97M(2)": -14.6, "CCSD(T)": -14.9}, "spread_across_methods_in_powers_of_ten": 3.5, "in_ωB97M-V": {"set_by": "the products' parting", "ΔH_kJ_per_mol": 422, "log10_of_the_prefactor_of_exp(−ΔH/RT)_per_s": 19.5}}}, "species": [{"species": "GeCl3(OSiMe3)", "name": "trichloro(trimethylsiloxy)germane", "formula": "C3H9Cl3GeOSi", "spin": "singlet", "starts_relaxed": {"by the learned potential": 24, "by DFT, until clearly higher": 3}, "in_PBE0-D3(BJ)": {"bonds_to_the_centre": [{"ligand": "Cl", "count": 2, "distances_Å": {"Ge–Cl": 2.127}, "bond_order": 0.86, "relaxed_force_constant_N_per_m": 257, "ligand's_intrinsic_charge_e": -0.29}, {"ligand": "Cl", "count": 1, "distances_Å": {"Ge–Cl": 2.112}, "bond_order": 0.91, "relaxed_force_constant_N_per_m": 277, "ligand's_intrinsic_charge_e": -0.27}, {"ligand": "OSiMe3", "count": 1, "distances_Å": {"Ge–O": 1.716}, "bond_order": 0.84, "relaxed_force_constant_N_per_m": 467, "ligand's_intrinsic_charge_e": -0.36}], "angles_degrees": {"Cl–Ge–Cl": [108, 109], "Cl–Ge–O": [108, 111]}, "centre's_charge_e": {"intrinsic": 1.21, "Bader": 2.15}, "dipole_moment_D": 2.2, "highest_filled_level_eV": -8.5, "orbital_gap_eV": 6.69, "zero_point_energy_kJ_per_mol": 315.1, "entropy_at_298_K_J_per_mol_K": 516, "strongest_harmonic_infrared_bands_[cm⁻¹,km/mol]": [[443, 84], [455, 90], [866, 292], [968, 568], [1280, 128]], "atoms_Å": "Ge 0.000 0.000 0.000; Cl -1.603 0.741 -1.187; Cl 1.322 1.607 0.415; Cl 1.037 -1.490 -1.079; C -1.796 1.605 2.710; Si -1.750 -0.253 2.574; C -3.387 -0.919 1.990; C -1.221 -1.043 4.172; O -0.579 -0.695 1.458; H -0.827 2.005 3.015; H -2.536 1.912 3.453; H -2.070 2.070 1.760; H -3.667 -0.481 1.029; H -3.347 -2.003 1.868; H -4.178 -0.689 2.708; H -1.945 -0.838 4.964; H -1.139 -2.127 4.061; H -0.250 -0.662 4.493"}}, {"species": "GeCl3", "name": "germanium trichloride", "formula": "Cl3Ge", "spin": "doublet", "⟨S²⟩_in_ωB97M-V": 0.754, "starts_relaxed": {"by the learned potential": 16, "by DFT, until clearly higher": 3}, "in_PBE0-D3(BJ)": {"bonds_to_the_centre": [{"ligand": "Cl", "count": 3, "distances_Å": {"Ge–Cl": 2.149}, "bond_order": 0.96, "relaxed_force_constant_N_per_m": 230, "ligand's_intrinsic_charge_e": -0.26}], "angles_degrees": {"Cl–Ge–Cl": [109]}, "centre's_charge_e": {"intrinsic": 0.78, "Bader": 1.49}, "centre's_intrinsic_spin_population": 0.59, "dipole_moment_D": 1.15, "highest_filled_level_eV": -7.64, "orbital_gap_eV": 2.95, "zero_point_energy_kJ_per_mol": 9.8, "entropy_at_298_K_J_per_mol_K": 336, "strongest_harmonic_infrared_bands_[cm⁻¹,km/mol]": [[128, 3], [162, 4], [379, 9], [418, 183]], "atoms_Å": "Ge 0.000 0.000 0.000; Cl 1.586 -1.138 -0.899; Cl 0.638 2.044 0.179; Cl -0.378 -0.783 1.965"}}, {"species": "OSiMe3", "name": "trimethylsiloxyl radical", "formula": "C3H9OSi", "smiles": "C[Si](C)(C)[O]", "spin": "doublet", "⟨S²⟩_in_ωB97M-V": 0.754}], "run_times": ["search over shapes, conformers and spins, with the learned potential OrbMol-v2, 3 runs (4 to 18 atoms): 15 to 107 s each on 4 vCPUs (AMD EPYC).", "PBE0-D3(BJ) relaxations and vibrations, in the DFT code (18 atoms): 528 s on 8 vCPUs (AMD EPYC).", "single points in four functionals, with PBE0's charges and bond orders, in the DFT code (18 atoms): 108 s on 8 vCPUs (AMD EPYC).", "PBE0-D3(BJ) relaxations and vibrations, in the DFT code, 2 runs (4 to 14 atoms): 65 to 241 s each on 4 vCPUs (AMD EPYC).", "single points in four functionals, with PBE0's charges and bond orders, in the DFT code, 2 runs (4 to 14 atoms): 41 to 90 s each on 4 vCPUs (AMD EPYC).", "CCSD(T) in a triple-zeta basis, and MP2 in a quadruple-zeta one, in the DFT code (18 atoms): 513 s on 32 vCPUs (Intel Xeon).", "CCSD(T) in a triple-zeta basis, and MP2 in a quadruple-zeta one, in the DFT code (4 atoms): 48 s on 8 vCPUs (AMD EPYC).", "CCSD(T) in a triple-zeta basis, and MP2 in a quadruple-zeta one, in the DFT code (14 atoms): 172 s on 16 vCPUs (AMD EPYC).", "PBE0-D3(BJ) single points of the two unrelaxed fragments, in the DFT code (14 atoms): 17 s on 8 vCPUs (AMD EPYC)."]}